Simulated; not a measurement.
{"material": "amorphous SiO₂/largely crystalline HfO₂ with an oxide layer of 75% Ta and 25% V", "family": "dipole layers between amorphous silica and largely crystalline hafnia", "design": {"dopant": "Ta", "codopant": "V", "share": 25}, "added_cations_1e14_per_cm2": {"Ta": 5.44, "V": 1.81}, "method": "Learned potentials made this structure. NEP89 quenched the two films, and PET-MAD relaxed them, and then, with every mass set to 25 u, melted the middle of the stack at 5000 K, held it at 3200 K for 4.5 ps, cooled it to 1400 K in 9 ps and then to 100 K, and relaxed it. r²SCAN at 500 eV (PAW, Γ point, dipole correction) then relaxed it for up to 12 steps, towards 0.12 eV/Å. Atoms tagged 0 stayed where the potentials put them, and those tagged 2 moved as one body. The undoped stacks' and crystalline oxides' values were calculated beforehand in the DFT code, with the same PAW files. A threshold shift is the vacuum step of a blank, which is the same stack with a layer of HfO₂, less this stack's.", "check_against_measurements": "This method missed its check: for six elements, differences between mean shifts were 0.32 V off, where 0.25 was allowed and predicting no change gives 0.44. That supports a large change's direction, and not its size. The other quantities are unchecked. No measured shift was compared for V.", "limits": "There is no silicon channel, gate metal or fixed charge, and the layer was put at the interface by hand. The potentials have no explicit long-range electrostatics. PET-MAD's energies favour large dipoles more than r²SCAN's do, so it probably exaggerates differences between layers. The slab's free faces can set its gap. The melt's height is fixed by an assumed volume for each oxide, which the added thickness mostly repeats.", "note": "This is one small glass. Its step scatters from glass to glass by 0.6 to 1.2 V, depending on the layer, so only the mean of many is a prediction. A state's shares are as the DFT code divides it among the atoms, and another division would give other shares.", "zero_of_the_shifts": "The blank only adds HfO₂ to HfO₂, which should shift nothing, yet its vacuum step lies 0.26 ± 0.05 V from that of the stack with no layer, for an unknown cause. So the zero of these shifts is unsure by about that much, and those from the blank were mostly more negative than the measured ones. This layer's mean shift is negative from the blank and positive from the stack with no layer, so the calculation doesn't show which way it moves a threshold.", "threshold_shift_of_all_cells_V": {"mean": -0.199, "standard_error": 0.051, "cells": 126, "mean_from_the_stack_with_no_layer": 0.058}, "r2SCAN": {"vacuum_step_hafnia_less_silica_eV": -2.527, "slab_gap_eV": 3.183, "highest_filled_state_shares": {"O": 0.96, "Si": 0.02, "Hf": 0.0, "Ta": 0.01, "V": 0.02}, "lowest_empty_state_shares": {"O": 0.27, "Si": 0.0, "Hf": 0.06, "Ta": 0.03, "V": 0.65}, "threshold_shift_V": 0.141, "largest_force_left_eV_per_angstrom": 0.119, "dopants": {"Ta": {"effective_coordination_number": 5.08, "oxygen_bond_angstrom": 1.943, "share_of_its_oxygens_on_Si": 0.35, "share_of_its_oxygens_on_Hf": 0.38}, "V": {"effective_coordination_number": 3.73, "oxygen_bond_angstrom": 1.698, "share_of_its_oxygens_on_Si": 0.12, "share_of_its_oxygens_on_Hf": 0.5}}, "Si_O_Si_bridges": 42, "oxygens_on_one_Si": 12, "O_O_bonds": 0}, "structure_from_the_learned_potentials": {"cell_angstrom": [10.5, 10.5, 30.0], "elements": "O Si Si Si O O O Si O O O Si Si O Si O Si Si Si O Si O O Si O O O Si Si O O O O O Si O O Si O O Si O O O O Si O O Si O O O O Si O Si O O O Si Si O O Si O O O O O O O O Hf O O Hf O O O O Hf O O Hf Hf O Hf O O O Hf O Hf O O O O O Hf O Hf O O O Hf O O Hf O O Hf Hf O O Hf O O O O Hf Hf O O O O Hf O Hf O O Hf O O O Hf O O O Hf O Hf O O Hf Ta O V O O O Ta O O O O O Ta O O Ta O Ta Ta O O O V O O O O O", "tags": "1110001111100100011011100101100111000101100000110010101100000111001000012121221112122112221111122121211122121111212222112211112222121122222211211111111111111111111111111111", "positions_angstrom": [[4.103, 3.033, 12.335], [4.135, 4.42, 11.481], [6.729, 6.944, 9.266], [1.159, 3.825, 6.094], [6.919, 7.622, 6.11], [6.469, 1.469, 6.331], [10.236, 4.204, 10.078], [0.371, 3.808, 11.534], [10.223, 0.028, 13.006], [8.217, 0.906, 11.437], [4.141, 8.922, 11.154], [8.874, 3.632, 6.42], [10.361, 4.846, 8.595], [10.04, 2.636, 12.313], [3.841, 4.795, 5.898], [1.033, 4.197, 7.681], [7.846, 0.888, 7.009], [7.225, 1.072, 10.153], [3.327, 9.989, 10.308], [4.77, 3.497, 5.499], [6.977, 4.26, 10.799], [10.498, 0.85, 10.496], [1.449, 0.235, 15.331], [8.081, 8.376, 6.994], [1.217, 0.791, 8.331], [4.184, 10.252, 14.593], [1.856, 8.238, 7.512], [2.3, 7.551, 17.133], [0.706, 10.328, 9.518], [8.982, 2.022, 6.713], [10.392, 9.069, 8.964], [5.632, 4.94, 11.402], [6.326, 7.681, 10.644], [5.866, 8.775, 13.022], [2.26, 1.358, 7.228], [3.602, 4.779, 7.497], [3.718, 9.927, 8.722], [9.738, 1.115, 11.878], [2.317, 4.683, 5.306], [6.836, 2.695, 10.188], [2.83, 2.107, 11.977], [7.567, 8.204, 8.553], [1.594, 2.268, 6.08], [10.159, 4.002, 5.468], [4.715, 6.122, 5.576], [6.066, 3.047, 6.382], [0.558, 5.117, 12.48], [6.163, 10.393, 10.623], [0.318, 7.854, 7.987], [0.245, 6.421, 8.761], [1.796, 9.528, 10.401], [8.157, 9.908, 6.453], [1.782, 3.077, 11.203], [4.162, 3.597, 8.44], [7.813, 4.006, 12.169], [5.736, 8.978, 11.414], [7.372, 3.883, 5.858], [3.384, 2.216, 8.041], [7.768, 0.681, 8.594], [3.17, 9.232, 7.345], [5.41, 7.195, 6.586], [3.86, 4.044, 9.922], [7.397, 5.488, 9.742], [2.147, 1.696, 14.958], [5.585, 6.609, 8.101], [2.811, 0.039, 6.452], [3.366, 0.96, 10.982], [9.612, 7.793, 6.866], [8.996, 4.578, 7.742], [4.389, 8.449, 6.654], [5.712, 3.369, 7.954], [6.303, 9.954, 15.903], [4.203, 0.054, 24.266], [1.933, 0.247, 19.119], [5.676, 0.056, 22.881], [3.233, 3.87, 20.436], [2.911, 8.812, 24.638], [8.196, 7.054, 22.686], [9.477, 4.783, 20.594], [9.51, 8.885, 20.877], [0.431, 9.297, 19.485], [8.199, 3.555, 22.687], [9.249, 9.331, 15.277], [4.204, 3.555, 24.268], [6.788, 5.308, 23.172], [6.863, 8.743, 21.026], [9.622, 7.138, 17.594], [5.671, 7.056, 22.878], [0.104, 1.804, 24.689], [0.104, 8.806, 24.691], [8.087, 10.392, 20.547], [8.041, 6.918, 19.228], [0.897, 1.967, 19.255], [10.358, 3.139, 17.933], [2.287, 5.929, 17.548], [2.95, 0.056, 22.68], [5.351, 8.804, 24.694], [10.126, 5.31, 16.841], [9.455, 3.555, 24.269], [7.902, 7.743, 16.717], [1.537, 5.309, 23.166], [4.244, 8.369, 20.534], [9.534, 9.182, 18.074], [8.972, 1.249, 16.605], [1.541, 1.807, 23.165], [0.42, 7.058, 22.876], [4.93, 3.154, 19.643], [6.791, 1.805, 23.174], [1.954, 2.151, 20.949], [4.6, 0.991, 17.525], [8.076, 10.062, 16.838], [9.179, 6.768, 20.772], [5.675, 3.556, 22.881], [1.787, 5.295, 21.038], [1.54, 8.808, 23.164], [0.424, 0.057, 22.875], [0.102, 5.306, 24.691], [5.349, 5.306, 24.694], [8.436, 3.543, 14.931], [7.844, 3.74, 20.589], [9.453, 7.056, 24.268], [8.202, 0.049, 22.688], [6.82, 5.422, 21.05], [0.209, 7.123, 19.424], [7.232, 5.113, 16.943], [3.383, 10.2, 20.563], [2.948, 3.558, 22.684], [9.458, 0.053, 24.267], [8.162, 5.308, 24.642], [8.164, 1.808, 24.643], [2.596, 7.024, 20.364], [2.908, 5.311, 24.637], [7.278, 1.765, 21.066], [6.318, 1.884, 14.143], [6.789, 8.806, 23.171], [2.944, 7.065, 22.682], [0.423, 3.558, 22.876], [2.912, 1.808, 24.637], [4.2, 7.057, 24.266], [5.352, 1.805, 24.694], [5.886, 7.103, 20.141], [2.202, 3.559, 18.653], [8.162, 8.805, 24.644], [8.451, 3.124, 16.894], [5.282, 1.11, 15.559], [1.727, 8.813, 21.086], [6.561, 6.62, 16.822], [4.195, 5.776, 20.283], [0.789, 7.882, 16.559], [5.74, 6.985, 15.378], [1.253, 4.362, 16.943], [3.364, 7.503, 13.654], [4.948, 0.624, 20.105], [3.642, 2.1, 15.386], [2.089, 1.638, 13.333], [9.926, 0.737, 19.895], [1.873, 6.182, 13.453], [7.564, 3.039, 18.785], [6.074, 4.531, 14.242], [0.317, 9.474, 14.442], [1.82, 5.327, 15.062], [5.826, 1.722, 18.692], [4.654, 8.433, 14.569], [1.298, 2.859, 15.749], [2.344, 8.22, 18.652], [5.576, 7.053, 18.193], [7.147, 3.474, 13.788], [7.213, 0.192, 18.716], [6.523, 2.193, 16.778], [3.46, 8.111, 16.198], [3.125, 5.463, 12.159], [0.774, 7.801, 13.674]]}, "structure_after_r2SCAN": {"cell_angstrom": [10.5, 10.5, 30.0], "elements": "O Si Si Si O O O Si O O O Si Si O Si O Si Si Si O Si O O Si O O O Si Si O O O O O Si O O Si O O Si O O O O Si O O Si O O O O Si O Si O O O Si Si O O Si O O O O O O O O Hf O O Hf O O O O Hf O O Hf Hf O Hf O O O Hf O Hf O O O O O Hf O Hf O O O Hf O O Hf O O Hf Hf O O Hf O O O O Hf Hf O O O O Hf O Hf O O Hf O O O Hf O O O Hf O Hf O O Hf Ta O V O O O Ta O O O O O Ta O O Ta O Ta Ta O O O V O O O O O", "tags": "1110001111100100011011100101100111000101100000110010101100000111001000012121221112122112221111122121211122121111212222112211112222121122222211211111111111111111111111111111", "positions_angstrom": [[4.107, 3.182, 12.338], [4.226, 4.518, 11.426], [6.723, 6.963, 9.235], [1.159, 3.825, 6.094], [6.919, 7.622, 6.11], [6.469, 1.469, 6.331], [10.227, 4.231, 10.084], [0.414, 3.857, 11.513], [10.359, 0.104, 12.874], [8.194, 0.977, 11.475], [4.146, 9.067, 11.196], [8.874, 3.632, 6.42], [10.361, 4.846, 8.595], [10.106, 2.675, 12.299], [3.841, 4.795, 5.898], [1.033, 4.197, 7.681], [7.846, 0.888, 7.009], [7.26, 1.124, 10.13], [3.337, 10.095, 10.294], [4.77, 3.497, 5.499], [7.07, 4.314, 10.715], [10.373, 0.921, 10.369], [1.661, 0.317, 15.245], [8.081, 8.376, 6.994], [1.217, 0.791, 8.331], [4.43, 10.364, 14.426], [1.856, 8.238, 7.512], [2.59, 7.692, 16.931], [0.669, 10.359, 9.507], [8.982, 2.022, 6.713], [10.392, 9.069, 8.964], [5.739, 4.969, 11.366], [6.223, 7.701, 10.569], [6.075, 8.872, 12.881], [2.26, 1.358, 7.228], [3.602, 4.779, 7.497], [3.718, 9.927, 8.722], [9.747, 1.183, 11.812], [2.317, 4.683, 5.306], [6.898, 2.749, 10.149], [2.905, 2.208, 11.874], [7.567, 8.204, 8.553], [1.594, 2.268, 6.08], [10.159, 4.002, 5.468], [4.715, 6.122, 5.576], [6.066, 3.047, 6.382], [0.677, 5.16, 12.453], [6.18, 10.454, 10.532], [0.318, 7.854, 7.987], [0.245, 6.421, 8.761], [1.789, 9.698, 10.464], [8.157, 9.908, 6.453], [1.808, 3.125, 11.122], [4.162, 3.597, 8.44], [7.978, 4.124, 12.042], [5.761, 9.056, 11.308], [7.372, 3.883, 5.858], [3.384, 2.216, 8.041], [7.768, 0.681, 8.594], [3.17, 9.232, 7.345], [5.41, 7.195, 6.586], [3.916, 4.062, 9.914], [7.457, 5.548, 9.682], [2.347, 1.764, 14.826], [5.585, 6.609, 8.101], [2.811, 0.039, 6.452], [3.484, 1.102, 10.864], [9.612, 7.793, 6.866], [8.996, 4.578, 7.742], [4.389, 8.449, 6.654], [5.712, 3.369, 7.954], [6.573, 10.092, 15.716], [4.606, 0.235, 23.996], [2.294, 0.421, 18.837], [6.079, 0.236, 22.612], [3.597, 4.05, 20.169], [3.314, 8.992, 24.369], [8.599, 7.234, 22.417], [9.836, 4.98, 20.327], [9.889, 9.058, 20.626], [0.786, 9.467, 19.206], [8.602, 3.735, 22.418], [9.506, 9.4, 15.1], [4.607, 3.735, 23.999], [7.191, 5.488, 22.903], [7.259, 8.908, 20.763], [9.907, 7.3, 17.342], [6.074, 7.236, 22.609], [0.508, 1.985, 24.42], [0.507, 8.986, 24.422], [8.474, 10.568, 20.286], [8.381, 7.099, 18.961], [1.27, 2.121, 19.008], [10.679, 3.293, 17.736], [2.565, 6.094, 17.396], [3.353, 0.236, 22.411], [5.754, 8.984, 24.424], [10.405, 5.456, 16.641], [9.859, 3.735, 24.0], [8.174, 7.88, 16.494], [1.94, 5.49, 22.897], [4.612, 8.557, 20.248], [9.839, 9.352, 17.838], [9.26, 1.4, 16.335], [1.944, 1.987, 22.896], [0.823, 7.238, 22.606], [5.314, 3.365, 19.406], [7.194, 1.985, 22.904], [2.336, 2.307, 20.698], [4.926, 1.145, 17.35], [8.361, 10.223, 16.615], [9.53, 6.963, 20.498], [6.079, 3.736, 22.612], [2.164, 5.477, 20.773], [1.943, 8.988, 22.895], [0.828, 0.237, 22.606], [0.505, 5.487, 24.422], [5.752, 5.487, 24.425], [8.694, 3.735, 14.727], [8.219, 3.926, 20.327], [9.856, 7.236, 23.999], [8.605, 0.229, 22.419], [7.206, 5.615, 20.787], [0.533, 7.298, 19.144], [7.511, 5.247, 16.738], [3.742, 10.381, 20.271], [3.351, 3.738, 22.415], [9.861, 0.233, 23.998], [8.565, 5.488, 24.373], [8.568, 1.988, 24.374], [2.972, 7.202, 20.09], [3.311, 5.492, 24.368], [7.657, 1.942, 20.804], [6.547, 2.014, 13.972], [7.192, 8.986, 22.902], [3.347, 7.245, 22.413], [0.826, 3.738, 22.607], [3.315, 1.988, 24.368], [4.604, 7.237, 23.997], [5.755, 1.985, 24.425], [6.242, 7.282, 19.872], [2.564, 3.705, 18.403], [8.565, 8.985, 24.375], [8.784, 3.275, 16.657], [5.52, 1.222, 15.391], [2.094, 8.99, 20.82], [6.848, 6.753, 16.572], [4.565, 5.949, 20.016], [1.102, 8.037, 16.313], [6.023, 7.092, 15.132], [1.545, 4.517, 16.73], [3.548, 7.597, 13.551], [5.308, 0.832, 19.912], [3.852, 2.168, 15.222], [2.215, 1.644, 13.214], [10.294, 0.906, 19.634], [2.029, 6.29, 13.304], [7.931, 3.194, 18.546], [6.256, 4.641, 14.141], [0.563, 9.573, 14.268], [2.083, 5.446, 14.929], [6.194, 1.912, 18.474], [4.873, 8.536, 14.404], [1.536, 2.977, 15.57], [2.65, 8.416, 18.416], [5.886, 7.229, 17.945], [7.348, 3.612, 13.662], [7.547, 0.36, 18.494], [6.815, 2.365, 16.575], [3.798, 8.233, 16.067], [3.226, 5.652, 11.951], [0.954, 7.9, 13.454]]}, "run_times": ["melt and quench of 2 cells with the learned potential PET-MAD, 64 runs (172 atoms): 2,149 to 5,078 s each on 4 vCPUs (AMD EPYC, Intel Xeon).", "r²SCAN relaxation, 128 runs (172 atoms): 144 to 738 s each on 16 vCPUs (AMD EPYC, Intel Xeon).", "HSE06 single point, 4 runs (172 atoms): 580 to 1,245 s each on 16 vCPUs (AMD EPYC, Intel Xeon)."]}